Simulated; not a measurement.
{"formula": "La4Cu6MnS10", "space_group": "P-1", "property": "relaxed structure and ground state", "method": {"name": "r²SCANh", "program": "dft", "in_general": "The crystal is relaxed with density functional theory in a plane-wave PAW code, using r²SCANh, a hybrid of r²SCAN with a tenth of exact exchange, with spin. DFT starts from a learned potential's guess (PET-MAD or PET-OMat) where that lies near the starting structure, and from the starting structure too where the guess goes far. A few collinear magnetic orders are tried wherever a moment survives, and the relaxation keeps the starting symmetry unless such an order lowers it. All this is at 0 K, for perfectly ordered crystals, without zero-point energy, spin–orbit coupling, a Hubbard U or long-range dispersion forces. Here r²SCAN relaxes each crystal first and searches its magnetic orders. r²SCANh then relaxes it again on a coarser k-mesh, and its energy is corrected to the usual mesh by the change that r²SCAN shows between the two. That leaves an error of about 2 meV per atom in an insulator, and up to 20 in a metal. Where both functionals give a crystal no moments and a gap of over 0.15 eV, and r²SCAN shows that the coarser mesh displaces its structure, that is corrected in the same way."}, "values": {"volume_Å3_per_atom": 19.4, "density_g_per_cm3": 5.35, "formation_energy_eV_per_atom": -1.504, "band_gap_eV": 2.44, "least_direct_gap_eV": 2.44, "magnetic_order": "antiferromagnetic", "net_spin_moment_μB_per_formula_unit": 0.0, "largest_atomic_spin_moment_μB": 4.42}, "structure": {"cell": {"a": 6.614, "b": 7.304, "c": 8.816, "alpha": 83.55, "beta": 74.4, "gamma": 89.91}, "sites": [["La", "2i", 0.223, 0.4266, 0.6724], ["La", "2i", 0.4414, 0.09, 0.2527], ["Cu", "2i", 0.0585, 0.8394, 0.5507], ["Cu", "2i", 0.1663, 0.4033, 0.0731], ["Cu", "2i", 0.2786, 0.7015, 0.1557], ["Mn", "1a", 0, 0, 0], ["S", "2i", 0.0298, 0.9134, 0.2832], ["S", "2i", 0.1802, 0.4069, 0.332], ["S", "2i", 0.1828, 0.692, 0.9178], ["S", "2i", 0.3705, 0.2041, 0.9254], ["S", "2i", 0.4119, 0.7704, 0.4994]], "relaxed_in": "r²SCANh", "starting_structure": "a measured one from the Crystallography Open Database", "before_relaxation": {"space_group": "P-1", "cell": {"a": 6.608, "b": 7.325, "c": 8.784, "alpha": 83.46, "beta": 74.4, "gamma": 90}, "sites": [["La", "2i", 0.2226, 0.4264, 0.6741], ["La", "2i", 0.4391, 0.0902, 0.2543], ["Cu", "2i", 0.0617, 0.8378, 0.5549], ["Cu", "2i", 0.1653, 0.4006, 0.0739], ["Cu", "2i", 0.2822, 0.6996, 0.1607], ["Mn", "1a", 0, 0, 0], ["S", "2i", 0.028, 0.9134, 0.2838], ["S", "2i", 0.182, 0.4085, 0.3344], ["S", "2i", 0.1878, 0.6903, 0.9166], ["S", "2i", 0.3669, 0.199, 0.9267], ["S", "2i", 0.4161, 0.7692, 0.4976]]}}, "measured": ["Measured at an unlisted temperature: a = 6.608 Å, b = 7.325 Å, c = 8.784 Å, α = 83.46°, β = 74.40° and γ = 90.00° (Ijjaali et al., Journal of Solid State Chemistry 172, 127, 2003; COD 1531571). The relaxed volume is 0.2% larger. In the measured cell, the relaxed fractional coordinates put every atom within 0.06 Å of its measured place."], "notes_on_the_results": {"notes": ["Relaxed La₄Cu₆MnS₁₀: space group P-1, 21 atoms in the primitive cell, 19.40 Å³ per atom, 5.35 g/cm³", "Neighbours: La1 has 7 S at 2.88 to 3.11 Å and 4 Cu at 3.27 to 3.44 Å [1 more S at 3.89 Å]. La2 has 7 S at 2.89 to 3.07 Å and 4 Cu at 3.32 to 3.47 Å. Cu1 has 4 S (1 at 2.32, 1 at 2.35 and 2 at 2.42 Å), 1 Cu at 2.61 Å and 3 La (2 at 3.36 and 1 at 3.47 Å) [CuS₄ tetrahedron, angles 100 to 116°]. Cu2 has 4 S at 2.26 to 2.39 Å, 1 Cu at 2.55 Å, 3 La (1 at 3.27, 1 at 3.43 and 1 at 3.44 Å) and 1 Mn at 3.33 Å [CuS₄ tetrahedron, angles 99 to 118°; 1 more Cu at 3.10 Å]. Cu3 has 4 S at 2.32 to 2.49 Å, 1 Cu at 2.55 Å, 1 Mn at 3.27 Å and 2 La at 3.32 and 3.34 Å [CuS₄ tetrahedron, angles 101 to 118°]. Mn has 6 S (2 at 2.57, 2 at 2.63 and 2 at 2.75 Å) [MnS₆ octahedron, angles 86 to 94°]. S1 has 3 Cu (1 at 2.40 and 2 at 2.42 Å), 1 Mn at 2.57 Å and 2 La at 2.93 and 2.95 Å. S2 has 3 Cu (1 at 2.31, 1 at 2.35 and 1 at 2.49 Å) and 3 La (1 at 2.92, 1 at 2.94 and 1 at 3.11 Å). S3 has 3 Cu (1 at 2.36, 1 at 2.37 and 1 at 2.39 Å), 1 Mn at 2.63 Å and 2 La at 2.91 and 3.02 Å. S4 has 2 Cu at 2.26 and 2.32 Å (112° apart), 1 Mn at 2.75 Å and 3 La (1 at 2.89, 1 at 2.99 and 1 at 3.07 Å). S5 has 1 Cu at 2.32 Å and 4 La at 2.88 to 2.97 Å. The shortest La–Mn distance is 3.87 Å.", "Formation energy: −1.504 eV per atom, from double hcp La (space group P6_3/mmc), fcc Cu (space group Fm-3m), antiferromagnetic δ-Mn (space group Im-3m, not its usual form) and orthorhombic S₈ (space group Fddd).", "Magnetism: undecided, since r²SCANh can't rank its best parallel and opposed orders. The results here are for the one that is antiferromagnetic, with no net moment. Spins are opposed in all of the Mn–Mn pairs at 6.61 Å and in none at 7.30 Å. The spins form alternating (101) layers, 5.9 Å apart. The moments within atomic spheres, whose radii are about 0.4 of each atom's shortest bond and so grow with it, are Mn ±4.42 μB. With these spins parallel, the net moment is 5.00 μB per formula unit, which counts the spin outside the spheres too. r²SCAN searched the magnetic orders from eight collinear starts, and its best with opposed spins was then relaxed in r²SCANh, as were parallel spins. In r²SCANh it lies 0.3 meV per Mn below them, which is too little to rank them. The order that can't be ranked against this one has a net moment. In r²SCAN itself, the best order with opposed spins lies 2.5 meV per Mn below parallel spins.", "r²SCAN had relaxed the crystal to 19.37 Å³ per atom.", "Band gap (r²SCANh): 2.44 eV, direct. That is in the zone of the magnetic cell, which is twice as large as the crystal's primitive cell and folds its bands. On this structure r²SCAN's gap is 1.74 eV, and direct."]}, "run_times": {"this_calculation": ["The learned potential PET-OMat, first guess at the structure, which DFT may not use (21 atoms): 13 s on 4 vCPUs (AMD EPYC).", "r²SCAN single point, 18 runs (spin-polarised): from 6 s (21 atoms, 18 k-points, light settings) to 53 s (42 atoms, 60 k-points) on 16 vCPUs, summing to 6.6 min.", "r²SCAN single point, 2 runs (21 atoms, spin-polarised): 12 s (8 k-points) and 21 s (16 k-points, light settings) on 4 vCPUs (AMD EPYC).", "r²SCAN relaxation (21 atoms, 30 k-points, spin-polarised, 6 steps): 20 s on 16 vCPUs (AMD EPYC).", "r²SCANh single point (42 atoms, 4 k-points, spin-polarised): 38 s on 32 vCPUs (Intel Xeon).", "r²SCANh single point (21 atoms, 8 k-points, spin-polarised): 74 s on 16 vCPUs (AMD EPYC).", "PBEsol+U single point, 2 runs (spin-polarised): 11 s (21 atoms, 8 k-points) and 16 s (42 atoms, 4 k-points) on 4 vCPUs (AMD EPYC).", "r²SCANh single point (42 atoms, 4 k-points, spin-polarised): 9.9 min on 32 vCPUs (AMD EPYC).", "r²SCANh single point (21 atoms, 8 k-points, spin-polarised): 6.9 min on 16 vCPUs (AMD EPYC).", "r²SCANh relaxation (42 atoms, 4 k-points, spin-polarised, 5 steps): 89 s on 32 vCPUs (Intel Xeon).", "r²SCANh relaxation (21 atoms, 8 k-points, spin-polarised, 5 steps): 2.1 min on 16 vCPUs (AMD EPYC).", "r²SCAN single point with band energies, 2 runs (42 atoms, 60 k-points, spin-polarised): 42 s (bands at 7 k-points) and 4.8 min (bands at 82 k-points) on 16 vCPUs (AMD EPYC).", "r²SCANh single point with band energies (42 atoms, 8 k-points, bands at 2 k-points, spin-polarised): 2.3 min on 32 vCPUs (Intel Xeon).", "Together these used 14 vCPU-hours."]}}